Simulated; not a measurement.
{"material": "amorphous Al₇₀Ta₂₄Ti₆ oxide", "family": "amorphous high-κ oxides", "design": {"base": "Al", "second": "Ti", "second_percent": 6, "third": "Ta", "third_percent": 24, "fourth": null, "fourth_percent": 0, "nitrogen": 0}, "nominal_atomic_percent": {"Al": 25.27, "O": 63.9, "Ta": 8.66, "Ti": 2.17}, "method": "The learned potential PET-MAD-S 1.6 cooled 6 melts of about 99 atoms (starting temperature 3800 to 4300 K) at 83 to 94 K/ps, with its pressure corrected to DFT's, to 45% of their starting temperature, and then to 300 K in a few ps. r²SCAN+rVV10 then relaxed each glass's atoms and volume at 0 K. Springs kept the hot anions from pairing. So fast a quench leaves more disorder than a real glass has, and the composition may really crystallise or unmix. VASP then calculated the cells in r²SCAN+rVV10 at one k-point, without spin. A learned potential proposes how the ions follow a strain or a field, and directions in which it slides are pinned. That can leave one cell's modulus a fifth too high. The moduli are Voigt's averages, an upper bound. Neighbours are counted within 1.32 times the cation's usual distance to its three nearest anions, and their means are over the cations. The mean bond length averages each kind of bond's median. The formation energy is from the elements' crystals and molecules, with no correction. The electrons' responses are plain r²SCAN's. The spectrum is of independent electrons on a finer mesh, with the empty bands raised by HSE06's shift. Tauc's line is fitted where α is 30,000 to 200,000 per cm, and no gap is given where it ends well below the cells' lowest transitions. The index is at 633 nm, from ε∞ in a finite field, with that spectrum's dispersion.", "check_against_measurements": {"summary": "Against measurements on dense films and bulk glasses of oxides and oxynitrides, this method's mean error, and its root-mean-square error in a change, were: density 1% low and 5% (45 cases); Young's modulus 18% low and 21% (29 cases); index 1% high and 3% (34 cases); dielectric constant κ 3% low and 37% (76 cases); Tauc gap 13% low and 23% (31 cases, and 1 with no value). Over amorphous materials of all sorts, they were 1% high and 2% for 50 bond lengths, and 1% high and 13% for 53 coordination numbers. No formation energy or thermal conductivity was compared.", "properties": {"density": {"bar": "met", "least_change_taken_as_resolved": "12%"}, "Young's modulus": {"bar": "missed, with an error in a change of 21% (23% among films), against a bar of 11% and 64% for predicting no change", "least_change_taken_as_resolved": "26%"}, "refractive index": {"bar": "missed, with an error in a change of 4.1% among films, against a bar of 3.5% and 19% for predicting no change", "least_change_taken_as_resolved": "7%"}, "dielectric constant κ": {"bar": "missed, with an error in a change of 37% (45% among films), against a bar of 15% and 90% for predicting no change", "least_change_taken_as_resolved": "57%"}, "Tauc gap": {"bar": "missed, with an error in a change of 23%, against a bar of 9% and 39% for predicting no change", "least_change_taken_as_resolved": "26%"}, "mean bond length": {"bar": "missed, with an error in a change of 2.7% among films, against a bar of 2% and 22% for predicting no change", "least_change_taken_as_resolved": "4%"}, "mean coordination number": {"bar": "missed, with an error in a change of 13% (15% among films), against a bar of 10% and 69% for predicting no change", "least_change_taken_as_resolved": "17%"}}}, "density_g_per_cm3": {"mean": 4.888, "standard_error": 0.078, "cells": 6}, "youngs_modulus_gpa": {"mean": 135.35, "standard_error": 6.351, "cells": 6}, "refractive_index": {"mean": 1.851, "standard_error": 0.014, "cells": 4}, "static_dielectric_constant": {"mean": 12.306, "standard_error": 0.542, "cells": 4}, "tauc_gap_ev": {"mean": 4.71, "standard_error": 0.069, "cells": 4}, "mean_coordination": {"mean": 4.995, "standard_error": 0.044, "cells": 6}, "mean_bond_length_angstrom": {"mean": 1.87, "standard_error": 0.006, "cells": 6}, "formation_energy_ev_per_atom": {"mean": -3.16, "standard_error": 0.007, "cells": 6}, "neighbours": {"Al": {"O": {"number": 4.693, "median_distance_angstrom": 1.813}}, "O": {"Al": {"number": 1.848, "median_distance_angstrom": 1.813}, "Ta": {"number": 0.795, "median_distance_angstrom": 1.988}, "Ti": {"number": 0.176, "median_distance_angstrom": 1.93}}, "Ta": {"O": {"number": 5.827, "median_distance_angstrom": 1.988}}, "Ti": {"O": {"number": 5.154, "median_distance_angstrom": 1.93}}}, "spectrum": {"note": "Near and below the gap it includes the defect states that so fast a quench leaves.", "photon_energy_ev": [3.7, 4.2, 4.7, 5.2, 5.7, 6.2, 6.7, 7.2, 7.7], "epsilon_2": [0.0, 0.002, 0.037, 0.207, 0.718, 1.39, 2.111, 2.79, 2.955]}, "notes_on_the_results": {"remarks": ["HSE06's highest filled and lowest empty levels at Γ, which may be a defect's, lie 4.35, 4.88, 4.17, 4.48 eV apart in the cells. It puts the six levels on each side of the gap 1.23 eV further apart, on average, than r²SCAN does.", "Tauc's line is fitted to the cells' mean r²SCAN spectrum of independent electrons, raised by that much, where α is 30,000 to 200,000 cm⁻¹. α first reaches 10,000 cm⁻¹ at 4.90 eV and 100,000 cm⁻¹ at 5.75 eV.", "The cells' own indices are 1.837, 1.847, 1.829, 1.890, and those cells' mean density is 4.832 g/cm³."]}, "run_times": ["melt and quench on the learned potential PET-MAD-S 1.6 (with VASP's single points, to correct its pressure), 6 runs (97 to 100 atoms): 5,681 to 6,074 s each on 4 vCPUs (AMD EPYC).", "r²SCAN+rVV10 relaxation in VASP, 6 runs (97 to 100 atoms): 214 to 1,735 s each on 16 vCPUs (AMD EPYC, Intel Xeon).", "r²SCAN response to a field in VASP, 4 runs (99 to 100 atoms): 687 to 1,555 s each on 16 vCPUs (AMD EPYC).", "r²SCAN+rVV10 force constants in VASP, 4 runs (99 to 100 atoms): 428 to 479 s each on 16 vCPUs (AMD EPYC).", "r²SCAN+rVV10 elastic constants in VASP, 6 runs (97 to 100 atoms): 567 to 1,385 s each on 16 vCPUs (AMD EPYC, Intel Xeon).", "HSE06 levels in VASP, 4 runs (99 to 100 atoms): 114 to 187 s each on 16 vCPUs (AMD EPYC, Intel Xeon).", "r²SCAN optical spectrum in VASP, 4 runs (99 to 100 atoms): 353 to 473 s each on 16 vCPUs (AMD EPYC, Intel Xeon)."]}